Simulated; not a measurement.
{"material": "amorphous Al₀.₆Y₀.₄O₁.₅ on Si", "family": "amorphous insulators on silicon, germanium and other cubic channels", "design": {"channel": "Si", "host": "Al", "guest": "Y", "share": 0.4, "nitrogen": 0}, "what": "one periodic stack of amorphous Al₀.₆Y₀.₄O₁.₅ and Si(001), with two interfaces", "formula": "Al30Y20O91Si88", "method": "A stack is periodic, with two abrupt interfaces on Si(001), and has no native oxide, interlayer, hydrogen or fixed charge. The insulator has just enough extra anions to take the electrons of the faces' cut bonds. The insulator was melted and quenched between the faces by the learned potential PET-MAD, with every mass set to 25 u, under restraints that keep the channel whole, its back bonds free of anions, the anions apart and the film unpolarised. Then r²SCAN relaxed it for up to about eight steps at one k-point, with the channel's inner planes held, and lined up the two sides by the potentials at their atoms. The insulator's edges are medians over 6 cells of the glass alone, which PET-MAD quenched and r²SCAN relaxed. They are from PBE0 with 1/ε∞ of exact exchange, in one snapshot of PET-MAD's zero-point and 300 K vibrations. The channel's edges are HSE06's at r²SCAN's lattice, with the valence edge raised as spin–orbit coupling raises r²SCAN's. The code is our DFT code, but for the channel's lattice and spin–orbit shift and the glass's ε∞, which are VASP's.", "check_against_measurements": {"summary": "This method failed its check, against internal photoemission from one group on 12 channels and photoemission from seven groups on silicon. Between channels, a change in the insulator's conduction edge over the channel's valence edge was 0.68 eV off (root mean square), where 0.5 was allowed and predicting no change gives 0.70. A change of insulator was 0.69 eV off for electrons, against 0.64, and 0.87 for holes, against 0.92. Without silica, both were about twice as far off as predicting no change. Against internal photoemission, the conduction edges of insulators other than silica lay 0.5 eV too low on silicon, on average, and 0.5 eV too high on germanium. Barriers for holes were 0.7 eV too high on average, and Al₂O₃'s and HfO₂'s on silicon 0.9 to 2.3 eV too high. Nine of the alloy channels weren't compared, SiGe among them. The channel's gap, which the barrier for electrons subtracts, is unchecked, as are the density, the permittivity and the bonds.", "properties": {}}, "caveats": ["The potential feels no long-range field, and it sets where the ions near the interface end up, and so the interface's dipole. Melting eight pairs again in r²SCAN moved their mean barriers by up to 0.7 eV, and the standard errors leave that out.", "A stack has a gap if r²SCAN gives it over 0.3 eV at its one k-point. The others are averaged in, and the mean is unsound if they are the majority.", "By our own rule, a cell is partly crystallised if its cations' strongest Bragg peak is over half a perfect crystal's. Glassy ones have 0.15 to 0.4 of it, and some lie between.", "The hybrid's gaps of these glasses can miss those of real films by about 2 eV either way. Silica's is 9.9 eV against a measured 8.9 (Afanas'ev and Stesmans, 2000)."], "why_null": "On silicon, melts by this potential put the conduction edges of Al₂O₃, AlN and ZrO₂ 0.9 to 1.7 eV below those from internal photoemission, so such melts' barriers are left null where the cations are mostly Al or mostly Zr.", "against_photoemission": "This very pair wasn't compared. In the check's Al₂O₃ on Si, the insulator's conduction edge over the channel's valence edge is 1.37 eV below the median of 4 series of measurements (whose values span 0.6 eV), and the barrier for holes is 1.87 eV above the median of 6 series of measurements (whose values span 1.0 eV). This design may miss by another amount.", "this_stack": {"electron_barrier_ev": null, "hole_barrier_ev": null, "r2scan_gap_at_one_k_point_ev": 1.299}, "mean_of_all_stacks": {"electron_barrier_ev": null, "hole_barrier_ev": null, "percent_with_a_gap": 90.0}, "partly_crystallised": false, "strongest_bragg_peak_of_the_cations": 0.286, "mean_atom_of_the_channel_faces": {"bonds_to_insulator_anions": 2.0, "bonds_to_insulator_cations": 0.0, "bonds_along_the_face": 0.0, "share_with_under_four_bonds": 0.0}, "largest_force_left_ev_angstrom": 0.114, "quench_ps": 14.4, "structure_from_learned_potential": {"lattice_angstrom": [[10.88, 0.0, 0.0], [0.0, 10.88, 0.0], [0.0, 0.0, 32.064]], "sites_fractional": [["Si", 0.0252, 0.0252, 0.4233], ["Si", 0.2378, 0.2286, 0.4226], ["Si", 0.0041, 0.5287, 0.4254], ["Si", 0.2271, 0.7221, 0.4286], ["Si", 0.5105, 0.0274, 0.428], ["Si", 0.7185, 0.2347, 0.425], ["Si", 0.5232, 0.5135, 0.4215], ["Si", 0.7357, 0.7173, 0.4257], ["Si", 0.1207, 0.3784, 0.3859], ["Si", 0.3768, 0.1232, 0.3797], ["Si", 0.1267, 0.871, 0.3844], ["Si", 0.3757, 0.6279, 0.3832], ["Si", 0.6189, 0.3681, 0.3789], ["Si", 0.8716, 0.1283, 0.3848], ["Si", 0.6188, 0.8713, 0.3881], ["Si", 0.8739, 0.6283, 0.3787], ["Si", 0.9975, 0.2528, 0.3411], ["Si", 0.2499, 0.995, 0.3398], ["Si", 0.0022, 0.7539, 0.339], ["Si", 0.25, 0.4985, 0.3412], ["Si", 0.4954, 0.2477, 0.337], ["Si", 0.7488, 0.9954, 0.3426], ["Si", 0.499, 0.754, 0.3406], ["Si", 0.7489, 0.4967, 0.3388], ["Si", 0.125, 0.125, 0.2969], ["Si", 0.375, 0.375, 0.2969], ["Si", 0.125, 0.625, 0.2969], ["Si", 0.375, 0.875, 0.2969], ["Si", 0.625, 0.125, 0.2969], ["Si", 0.875, 0.375, 0.2969], ["Si", 0.625, 0.625, 0.2969], ["Si", 0.875, 0.875, 0.2969], ["Si", 0.0, 0.0, 0.2545], ["Si", 0.25, 0.25, 0.2545], ["Si", 0.0, 0.5, 0.2545], ["Si", 0.25, 0.75, 0.2545], ["Si", 0.5, 0.0, 0.2545], ["Si", 0.75, 0.25, 0.2545], ["Si", 0.5, 0.5, 0.2545], ["Si", 0.75, 0.75, 0.2545], ["Si", 0.125, 0.375, 0.2121], ["Si", 0.375, 0.125, 0.2121], ["Si", 0.125, 0.875, 0.2121], ["Si", 0.375, 0.625, 0.2121], ["Si", 0.625, 0.375, 0.2121], ["Si", 0.875, 0.125, 0.2121], ["Si", 0.625, 0.875, 0.2121], ["Si", 0.875, 0.625, 0.2121], ["Si", 0.0, 0.25, 0.1697], ["Si", 0.25, 0.0, 0.1697], ["Si", 0.0, 0.75, 0.1697], ["Si", 0.25, 0.5, 0.1697], ["Si", 0.5, 0.25, 0.1697], ["Si", 0.75, 0.0, 0.1697], ["Si", 0.5, 0.75, 0.1697], ["Si", 0.75, 0.5, 0.1697], ["Si", 0.125, 0.125, 0.1272], ["Si", 0.375, 0.375, 0.1272], ["Si", 0.125, 0.625, 0.1272], ["Si", 0.375, 0.875, 0.1272], ["Si", 0.625, 0.125, 0.1272], ["Si", 0.875, 0.375, 0.1272], ["Si", 0.625, 0.625, 0.1272], ["Si", 0.875, 0.875, 0.1272], ["Si", 0.0026, 0.0014, 0.0846], ["Si", 0.2446, 0.2521, 0.0832], ["Si", 0.9984, 0.5053, 0.0817], ["Si", 0.2473, 0.7522, 0.083], ["Si", 0.4998, 0.0026, 0.0847], ["Si", 0.7496, 0.2483, 0.086], ["Si", 0.4971, 0.5057, 0.0854], ["Si", 0.7488, 0.7502, 0.0837], ["Si", 0.1236, 0.3789, 0.0376], ["Si", 0.3677, 0.1202, 0.0421], ["Si", 0.1243, 0.8812, 0.0395], ["Si", 0.3801, 0.6333, 0.0404], ["Si", 0.6272, 0.38, 0.0464], ["Si", 0.8732, 0.1233, 0.0435], ["Si", 0.6273, 0.8807, 0.0421], ["Si", 0.8717, 0.6339, 0.0375], ["Si", 0.9668, 0.2681, 0.0005], ["Si", 0.2711, 0.9774, 0.9941], ["Si", 0.9814, 0.7821, 0.9957], ["Si", 0.2754, 0.4917, 0.9978], ["Si", 0.4833, 0.2698, 0.0089], ["Si", 0.7701, 0.9848, 0.9989], ["Si", 0.4895, 0.7784, 0.9983], ["Si", 0.7607, 0.4798, 0.9998], ["Al", 0.372, 0.8139, 0.8199], ["O", 0.1693, 0.6149, 0.7688], ["O", 0.6476, 0.6547, 0.885], ["O", 0.5625, 0.7381, 0.9569], ["O", 0.2902, 0.7638, 0.472], ["Y", 0.1401, 0.6446, 0.9057], ["O", 0.9256, 0.5033, 0.4699], ["O", 0.9699, 0.1481, 0.5502], ["O", 0.3067, 0.4906, 0.8411], ["O", 0.4869, 0.3328, 0.5307], ["O", 0.7923, 0.4213, 0.7136], ["Al", 0.1443, 0.2009, 0.659], ["Al", 0.6274, 0.2011, 0.6299], ["O", 0.7865, 0.1029, 0.8286], ["O", 0.1304, 0.9013, 0.7477], ["O", 0.1338, 0.125, 0.4337], ["O", 0.0345, 0.4071, 0.7061], ["O", 0.8694, 0.3792, 0.9927], ["Al", 0.1951, 0.4289, 0.7079], ["O", 0.9609, 0.961, 0.6133], ["Al", 0.2631, 0.1123, 0.9046], ["O", 0.2527, 0.5667, 0.6885], ["O", 0.2427, 0.7802, 0.8508], ["O", 0.9733, 0.2231, 0.8722], ["O", 0.6985, 0.4995, 0.9549], ["O", 0.4367, 0.9736, 0.5701], ["O", 0.6639, 0.9694, 0.7767], ["Al", 0.6734, 0.5075, 0.9028], ["O", 0.9838, 0.9784, 0.4684], ["O", 0.6983, 0.8527, 0.5939], ["Al", 0.9117, 0.5206, 0.6993], ["Y", 0.0989, 0.8009, 0.5911], ["O", 0.2789, 0.7534, 0.5562], ["O", 0.3971, 0.1364, 0.7356], ["Y", 0.0843, 0.5451, 0.5226], ["O", 0.8778, 0.8882, 0.9802], ["O", 0.9664, 0.4356, 0.5644], ["O", 0.7858, 0.4463, 0.8669], ["O", 0.9665, 0.784, 0.8014], ["O", 0.3821, 0.3781, 0.992], ["O", 0.4948, 0.301, 0.815], ["Al", 0.0796, 0.1875, 0.8338], ["O", 0.169, 0.3034, 0.8139], ["O", 0.6986, 0.5086, 0.5285], ["O", 0.9219, 0.6453, 0.7343], ["Y", 0.3342, 0.6265, 0.6233], ["Al", 0.9793, 0.5568, 0.6011], ["O", 0.4002, 0.9825, 0.8092], ["Al", 0.0426, 0.0316, 0.7422], ["O", 0.641, 0.8195, 0.7087], ["O", 0.4767, 0.7939, 0.6227], ["O", 0.7379, 0.1102, 0.6027], ["Al", 0.9346, 0.5111, 0.8628], ["O", 0.2812, 0.4085, 0.7551], ["Al", 0.5749, 0.4293, 0.5612], ["O", 0.9415, 0.667, 0.8759], ["O", 0.9044, 0.5564, 0.6472], ["Al", 0.5263, 0.7744, 0.6747], ["O", 0.0819, 0.1384, 0.7046], ["O", 0.1203, 0.9714, 0.5477], ["Al", 0.6161, 0.6757, 0.8312], ["O", 0.1144, 0.6224, 0.4445], ["Al", 0.5445, 0.853, 0.5772], ["O", 0.5151, 0.7952, 0.8439], ["Y", 0.4072, 0.6364, 0.5192], ["Y", 0.7628, 0.7404, 0.5355], ["O", 0.5325, 0.9497, 0.9106], ["Al", 0.0551, 0.0802, 0.5928], ["O", 0.2628, 0.4801, 0.5149], ["O", 0.2301, 0.0246, 0.9484], ["O", 0.4699, 0.5465, 0.5781], ["O", 0.4037, 0.8805, 0.6915], ["O", 0.2621, 0.3013, 0.677], ["Al", 0.4135, 0.2414, 0.6938], ["O", 0.5122, 0.3622, 0.7133], ["Y", 0.3857, 0.3515, 0.9225], ["Al", 0.6671, 0.3231, 0.7188], ["O", 0.1965, 0.086, 0.8548], ["O", 0.0441, 0.0929, 0.7922], ["O", 0.4166, 0.1575, 0.8966], ["Y", 0.694, 0.2864, 0.8364], ["Y", 0.4321, 0.5462, 0.74], ["O", 0.7536, 0.3208, 0.4646], ["Al", 0.8673, 0.7944, 0.8518], ["O", 0.5394, 0.4295, 0.8837], ["O", 0.3758, 0.8713, 0.9862], ["Y", 0.5943, 0.9923, 0.8456], ["O", 0.3875, 0.7629, 0.7668], ["Al", 0.9758, 0.0082, 0.5203], ["O", 0.2185, 0.8094, 0.645], ["Al", 0.7756, 0.0859, 0.775], ["Y", 0.3149, 0.9279, 0.5173], ["Y", 0.7978, 0.8128, 0.7496], ["O", 0.6209, 0.127, 0.4386], ["O", 0.1384, 0.5892, 0.5981], ["O", 0.2618, 0.5251, 0.9479], ["O", 0.9973, 0.2273, 0.6327], ["Y", 0.9032, 0.2409, 0.6972], ["O", 0.7265, 0.2364, 0.7624], ["Y", 0.4866, 0.9506, 0.7459], ["Al", 0.8087, 0.969, 0.5913], ["O", 0.9658, 0.9234, 0.8684], ["Al", 0.0142, 0.6405, 0.7804], ["O", 0.2074, 0.2645, 0.9149], ["O", 0.7144, 0.0504, 0.957], ["O", 0.7497, 0.7341, 0.8106], ["O", 0.5438, 0.5544, 0.8038], ["Al", 0.0518, 0.3029, 0.9132], ["O", 0.6607, 0.1592, 0.8875], ["O", 0.0157, 0.5076, 0.8142], ["O", 0.7394, 0.8759, 0.8809], ["O", 0.655, 0.3364, 0.5986], ["O", 0.4329, 0.9889, 0.4677], ["Al", 0.7601, 0.4744, 0.4793], ["O", 0.8493, 0.9294, 0.5389], ["O", 0.4778, 0.6262, 0.6822], ["Y", 0.3368, 0.1895, 0.7991], ["O", 0.4775, 0.16, 0.6499], ["O", 0.5257, 0.2268, 0.9623], ["O", 0.9476, 0.6795, 0.5631], ["Al", 0.4597, 0.45, 0.8352], ["Al", 0.1886, 0.4652, 0.8014], ["O", 0.8777, 0.0228, 0.737], ["O", 0.7094, 0.2227, 0.6775], ["O", 0.661, 0.5772, 0.4401], ["Al", 0.6087, 0.8036, 0.9094], ["Y", 0.3573, 0.9758, 0.6327], ["O", 0.9847, 0.2138, 0.9532], ["O", 0.4543, 0.4869, 0.4653], ["Y", 0.2339, 0.7626, 0.715], ["O", 0.5543, 0.7704, 0.5306], ["O", 0.7941, 0.75, 0.4697], ["Al", 0.5636, 0.1025, 0.9281], ["Y", 0.8543, 0.2831, 0.5821], ["O", 0.3016, 0.2659, 0.4656], ["O", 0.0391, 0.4591, 0.9009], ["Y", 0.1121, 0.9109, 0.8242], ["Al", 0.3734, 0.372, 0.4968], ["O", 0.0588, 0.7271, 0.9573], ["Y", 0.8534, 0.0614, 0.8989], ["O", 0.1951, 0.0971, 0.6211]]}, "structure_after_r2scan": {"lattice_angstrom": [[10.88, 0.0, 0.0], [0.0, 10.88, 0.0], [0.0, 0.0, 32.064]], "sites_fractional": [["Si", 0.0277, 0.0212, 0.4222], ["Si", 0.2379, 0.2244, 0.4223], ["Si", 0.0073, 0.5253, 0.4238], ["Si", 0.2281, 0.7193, 0.428], ["Si", 0.5138, 0.0237, 0.4281], ["Si", 0.7232, 0.2287, 0.4271], ["Si", 0.523, 0.509, 0.4213], ["Si", 0.7393, 0.7122, 0.4253], ["Si", 0.1224, 0.3744, 0.3855], ["Si", 0.3794, 0.1211, 0.3802], ["Si", 0.1289, 0.8682, 0.3838], ["Si", 0.3775, 0.6259, 0.3832], ["Si", 0.622, 0.3628, 0.3804], ["Si", 0.8738, 0.126, 0.3849], ["Si", 0.6206, 0.8679, 0.3889], ["Si", 0.876, 0.6259, 0.3778], ["Si", 0.9972, 0.2515, 0.3408], ["Si", 0.2511, 0.9952, 0.3396], ["Si", 0.0028, 0.7534, 0.3384], ["Si", 0.2497, 0.4975, 0.341], ["Si", 0.496, 0.2468, 0.3373], ["Si", 0.7485, 0.9947, 0.3427], ["Si", 0.4996, 0.7536, 0.3405], ["Si", 0.7477, 0.4947, 0.3388], ["Si", 0.125, 0.125, 0.2969], ["Si", 0.375, 0.375, 0.2969], ["Si", 0.125, 0.625, 0.2969], ["Si", 0.375, 0.875, 0.2969], ["Si", 0.625, 0.125, 0.2969], ["Si", 0.875, 0.375, 0.2969], ["Si", 0.625, 0.625, 0.2969], ["Si", 0.875, 0.875, 0.2969], ["Si", 0.0, 0.0, 0.2545], ["Si", 0.25, 0.25, 0.2545], ["Si", 0.0, 0.5, 0.2545], ["Si", 0.25, 0.75, 0.2545], ["Si", 0.5, 0.0, 0.2545], ["Si", 0.75, 0.25, 0.2545], ["Si", 0.5, 0.5, 0.2545], ["Si", 0.75, 0.75, 0.2545], ["Si", 0.125, 0.375, 0.2121], ["Si", 0.375, 0.125, 0.2121], ["Si", 0.125, 0.875, 0.2121], ["Si", 0.375, 0.625, 0.2121], ["Si", 0.625, 0.375, 0.2121], ["Si", 0.875, 0.125, 0.2121], ["Si", 0.625, 0.875, 0.2121], ["Si", 0.875, 0.625, 0.2121], ["Si", 0.0, 0.25, 0.1697], ["Si", 0.25, 0.0, 0.1697], ["Si", 0.0, 0.75, 0.1697], ["Si", 0.25, 0.5, 0.1697], ["Si", 0.5, 0.25, 0.1697], ["Si", 0.75, 0.0, 0.1697], ["Si", 0.5, 0.75, 0.1697], ["Si", 0.75, 0.5, 0.1697], ["Si", 0.125, 0.125, 0.1272], ["Si", 0.375, 0.375, 0.1272], ["Si", 0.125, 0.625, 0.1272], ["Si", 0.375, 0.875, 0.1272], ["Si", 0.625, 0.125, 0.1272], ["Si", 0.875, 0.375, 0.1272], ["Si", 0.625, 0.625, 0.1272], ["Si", 0.875, 0.875, 0.1272], ["Si", 0.0028, 0.0006, 0.0847], ["Si", 0.2458, 0.2511, 0.0834], ["Si", 0.9985, 0.504, 0.0818], ["Si", 0.2488, 0.7506, 0.0831], ["Si", 0.5004, 0.0018, 0.0849], ["Si", 0.7504, 0.2474, 0.0861], ["Si", 0.4977, 0.5046, 0.0854], ["Si", 0.7497, 0.7495, 0.0839], ["Si", 0.124, 0.377, 0.0379], ["Si", 0.3685, 0.1186, 0.0422], ["Si", 0.1249, 0.8787, 0.0401], ["Si", 0.3805, 0.6309, 0.0399], ["Si", 0.6276, 0.3787, 0.0465], ["Si", 0.8731, 0.1217, 0.0432], ["Si", 0.6279, 0.8799, 0.0423], ["Si", 0.8707, 0.6308, 0.0376], ["Si", 0.9673, 0.2671, 0.0008], ["Si", 0.2716, 0.9746, 0.9954], ["Si", 0.9825, 0.778, 0.9968], ["Si", 0.2769, 0.4864, 0.9982], ["Si", 0.4864, 0.2665, 0.0092], ["Si", 0.7714, 0.9821, 0.9986], ["Si", 0.491, 0.7767, 0.9987], ["Si", 0.7603, 0.4774, 0.9996], ["Al", 0.3712, 0.8078, 0.8179], ["O", 0.167, 0.6077, 0.7676], ["O", 0.6435, 0.6491, 0.8842], ["O", 0.5632, 0.7359, 0.957], ["O", 0.2882, 0.7622, 0.472], ["Y", 0.138, 0.6396, 0.9059], ["O", 0.9275, 0.4951, 0.468], ["O", 0.9676, 0.1457, 0.5463], ["O", 0.3065, 0.4919, 0.8396], ["O", 0.484, 0.3244, 0.5307], ["O", 0.7985, 0.4091, 0.7088], ["Al", 0.1576, 0.1882, 0.6571], ["Al", 0.6346, 0.1982, 0.6268], ["O", 0.7873, 0.1018, 0.8272], ["O", 0.127, 0.8946, 0.7455], ["O", 0.136, 0.1198, 0.435], ["O", 0.0392, 0.4035, 0.7027], ["O", 0.8697, 0.3779, 0.9924], ["Al", 0.1994, 0.4193, 0.706], ["O", 0.9601, 0.9648, 0.6116], ["Al", 0.2615, 0.1066, 0.9058], ["O", 0.2606, 0.5577, 0.688], ["O", 0.2421, 0.7764, 0.849], ["O", 0.976, 0.2176, 0.872], ["O", 0.6977, 0.497, 0.9545], ["O", 0.4397, 0.9653, 0.5682], ["O", 0.6647, 0.965, 0.776], ["Al", 0.6721, 0.5021, 0.9022], ["O", 0.9818, 0.9715, 0.4665], ["O", 0.7005, 0.857, 0.5927], ["Al", 0.9149, 0.5155, 0.6978], ["Y", 0.0985, 0.7989, 0.5902], ["O", 0.2799, 0.7534, 0.5563], ["O", 0.4013, 0.1278, 0.7318], ["Y", 0.0827, 0.5356, 0.5222], ["O", 0.8784, 0.8833, 0.9816], ["O", 0.9582, 0.4246, 0.563], ["O", 0.7845, 0.4402, 0.8666], ["O", 0.9671, 0.7774, 0.8009], ["O", 0.3838, 0.3733, 0.9921], ["O", 0.4856, 0.2923, 0.8154], ["Al", 0.0841, 0.1828, 0.834], ["O", 0.1713, 0.3014, 0.8148], ["O", 0.706, 0.4835, 0.5282], ["O", 0.9192, 0.6369, 0.7343], ["Y", 0.3332, 0.6202, 0.6224], ["Al", 0.9799, 0.5451, 0.6001], ["O", 0.3986, 0.977, 0.8068], ["Al", 0.0442, 0.0297, 0.7407], ["O", 0.6432, 0.8152, 0.7077], ["O", 0.4818, 0.7859, 0.6211], ["O", 0.7419, 0.1174, 0.5948], ["Al", 0.9335, 0.5056, 0.8626], ["O", 0.2819, 0.3988, 0.754], ["Al", 0.5684, 0.4245, 0.5607], ["O", 0.9391, 0.6615, 0.8757], ["O", 0.911, 0.5633, 0.6468], ["Al", 0.5309, 0.766, 0.6732], ["O", 0.0841, 0.1333, 0.7021], ["O", 0.1215, 0.9668, 0.5455], ["Al", 0.6158, 0.6692, 0.83], ["O", 0.1158, 0.619, 0.444], ["Al", 0.5476, 0.846, 0.5755], ["O", 0.5149, 0.7899, 0.8412], ["Y", 0.4027, 0.6368, 0.518], ["Y", 0.7699, 0.7404, 0.5357], ["O", 0.5341, 0.9432, 0.9095], ["Al", 0.0509, 0.0905, 0.5922], ["O", 0.2639, 0.4776, 0.5148], ["O", 0.226, 0.0204, 0.95], ["O", 0.4667, 0.5419, 0.5764], ["O", 0.4062, 0.8699, 0.6898], ["O", 0.2704, 0.2924, 0.6754], ["Al", 0.4224, 0.2334, 0.6906], ["O", 0.5181, 0.354, 0.7108], ["Y", 0.3878, 0.344, 0.9224], ["Al", 0.673, 0.3124, 0.7165], ["O", 0.197, 0.0796, 0.856], ["O", 0.0618, 0.0911, 0.7904], ["O", 0.4159, 0.1496, 0.9008], ["Y", 0.6882, 0.2823, 0.8351], ["Y", 0.4359, 0.5368, 0.7374], ["O", 0.7617, 0.3083, 0.4695], ["Al", 0.8681, 0.7889, 0.8505], ["O", 0.5387, 0.4231, 0.8827], ["O", 0.3777, 0.8704, 0.9866], ["Y", 0.5921, 0.9861, 0.8445], ["O", 0.3874, 0.7547, 0.7649], ["Al", 0.9808, 0.0036, 0.5184], ["O", 0.2192, 0.7986, 0.6439], ["Al", 0.7734, 0.0848, 0.7735], ["Y", 0.3123, 0.9292, 0.5163], ["Y", 0.8001, 0.81, 0.7489], ["O", 0.6244, 0.1227, 0.4409], ["O", 0.1394, 0.5791, 0.5957], ["O", 0.2612, 0.5196, 0.9483], ["O", 0.0199, 0.2225, 0.6286], ["Y", 0.9118, 0.2396, 0.6853], ["O", 0.7152, 0.2335, 0.7631], ["Y", 0.4887, 0.9424, 0.744], ["Al", 0.8111, 0.9726, 0.5884], ["O", 0.9647, 0.9197, 0.8664], ["Al", 0.0128, 0.6337, 0.7799], ["O", 0.2081, 0.2605, 0.9149], ["O", 0.716, 0.0444, 0.9561], ["O", 0.7495, 0.7283, 0.8094], ["O", 0.5464, 0.5447, 0.8028], ["Al", 0.0526, 0.2987, 0.913], ["O", 0.6576, 0.1518, 0.886], ["O", 0.0153, 0.5025, 0.8143], ["O", 0.7398, 0.869, 0.8797], ["O", 0.6544, 0.3354, 0.5966], ["O", 0.435, 0.9848, 0.4678], ["Al", 0.7622, 0.471, 0.4769], ["O", 0.8537, 0.9243, 0.5372], ["O", 0.4853, 0.6172, 0.6805], ["Y", 0.3308, 0.1854, 0.7937], ["O", 0.4846, 0.1527, 0.6464], ["O", 0.5329, 0.2232, 0.963], ["O", 0.9507, 0.6714, 0.5617], ["Al", 0.4568, 0.4442, 0.8342], ["Al", 0.1893, 0.4615, 0.8005], ["O", 0.8799, 0.0188, 0.7378], ["O", 0.7126, 0.208, 0.6757], ["O", 0.6639, 0.5702, 0.4396], ["Al", 0.6106, 0.7983, 0.9091], ["Y", 0.3616, 0.9652, 0.6308], ["O", 0.9868, 0.2127, 0.9538], ["O", 0.4572, 0.4841, 0.466], ["Y", 0.2332, 0.7552, 0.7144], ["O", 0.562, 0.7568, 0.5305], ["O", 0.7978, 0.7366, 0.4701], ["Al", 0.5634, 0.0973, 0.9279], ["Y", 0.8174, 0.2861, 0.5538], ["O", 0.3006, 0.2642, 0.4654], ["O", 0.0373, 0.4548, 0.9012], ["Y", 0.1127, 0.9072, 0.8226], ["Al", 0.3734, 0.3693, 0.4963], ["O", 0.058, 0.7235, 0.9577], ["Y", 0.8511, 0.0579, 0.8962], ["O", 0.2003, 0.0808, 0.619]]}, "definitions": "The barrier for holes is the channel's valence edge less the insulator's, and that for electrons is the insulator's conduction edge less the channel's. By our own rule, the glass's valence edge passes over one filled level for every 20 anions, which in oxides usually puts it 0.2 to 0.7 eV under the highest, and with nitrogen can put it further. Its conduction edge passes over up to as many empty levels that are spread over fewer than ten atoms.", "run_times": ["r²SCAN and HSE06 on the channel's crystal in our DFT code (8 atoms): 26 s on 16 vCPUs (Intel Xeon).", "melt, quench and vibrations of the glass with PET-MAD, 6 runs (110 atoms): 780 to 2,327 s each on 4 vCPUs (AMD EPYC, Intel Xeon).", "r²SCAN relaxation of the glass in our DFT code, 6 runs (110 atoms): 88 to 298 s each on 16 vCPUs (AMD EPYC, Intel Xeon).", "levels of the glass in our DFT code, once with HSE06 and twice with dielectric-dependent PBE0, 6 runs (110 atoms): 151 to 569 s each on 16 vCPUs (AMD EPYC).", "melt and quench of the insulator on the channel with PET-MAD, 10 runs (229 atoms): 846 to 1,497 s each on 16 vCPUs (AMD EPYC, Intel Xeon).", "r²SCAN relaxation of the stack in our DFT code, 10 runs (229 atoms): 102 to 532 s each on 16 vCPUs (AMD EPYC, Intel Xeon)."]}